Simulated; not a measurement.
{"formula": "Rb4AuOBr", "space_group": "I4mm", "property": "refractive index and optical absorption", "method": {"name": "r²SCAN+rVV10 by independent particles, moved to HSE06's gap, without excitons, local fields, phonons or spin–orbit coupling", "program": "dft", "known_error": "In our tests on 54 crystals with direct gaps over 1.2 eV, it missed the refractive index measured below the gap by 3% on average, while Abbe numbers were about a quarter too high, and absorption near the edge was often only half the measured."}, "notes": ["The onsets share the error of HSE06's gap. In our tests on 150 semiconductors to which it gave 1 to 4 eV, HSE06 missed the measured gap by 0.3 eV on average, and was up to about 1 eV too narrow in ionic ones.", "Coordinates of k are in the reciprocal axes of the conventional cell."], "caution": "Some of these results are doubtful; see the notes after them.", "structure": {"cell": {"a": 5.392, "c": 17.101}, "sites": [["Rb", "2a", 0, 0, 0], ["Rb", "2a", 0, 0, 0.3122], ["Rb", "4b", 0, 0.5, 0.1545], ["Au", "2a", 0, 0, 0.7972], ["O", "2a", 0, 0, 0.1554], ["Br", "2a", 0, 0, 0.5149]], "relaxed_in": "r²SCAN+rVV10", "starting_structure": "a calculated one from the Alexandria database"}, "values": {"refractive_index_at_long_wavelengths": 1.81, "electronic_permittivity": 3.29, "refractive_index_at_589_nm": 1.91, "refractive_index_at_589_nm_by_polarisation": {"across c": 1.82, "along c": 2.08}, "birefringence_at_long_wavelengths": 0.066, "birefringence_at_589_nm": 0.263, "abbe_number": null, "onset_of_direct_absorption_at_1_per_μm_eV": 1.63, "onset_above_band_gap_eV": 0.1, "onset_of_direct_absorption_at_10_per_μm_eV": 3.41, "direct_absorption_at_589_nm_per_μm": 1.4, "efficiency_of_an_ideal_solar_cell_0.5_μm_thick_by_direct_absorption_percent": 24.0}, "ground_state": {"method": "r²SCAN+rVV10", "program": "dft", "energy_above_hull_meV_per_atom": 34, "magnetic_order": "none"}, "notes_on_the_results": {"notes": ["Every transition is moved up by 0.87 eV, which makes the least direct gap 1.62 eV, as in HSE06. The band gap in HSE06 is 1.52 eV, and without phonons nothing is absorbed between the two.", "The transition across r²SCAN+rVV10's least direct gap, at the zone-boundary point k = (0.5, 0, 0.5), is weak: its Kane energy 2|p|²/m is 0.04 eV, as a mean over polarisations (0.07 across c and 0.00 along c). The first transition at that point whose mean Kane energy is 1 eV or more lies 2.76 eV higher.", "Some polarisation reaches 1 per μm at 1.62 eV, and at 2.20 eV all of them do, a spread of 0.58 eV. By axis, it is first reached at 1.62 eV across c and 2.20 eV along c. In between, the strongest absorption falls back to 1.9 per μm, at 2.19 eV.", "Up to 9 eV, the mean ε₂, smoothed by 0.1 eV, has 6 peaks, of which the lowest in energy and the most prominent are 1.1 at 2.8 eV, 1.1 at 3.5 eV, 3.2 at 5.2 eV and 4.1 at 5.7 eV.", "Light of 589 nm lies above the direct gap, so the index there is the real part of a complex one, which we haven't tested and which can change fast with the wavelength. The mean index rises by 0.0870 from 656 to 486 nm, for an Abbe number of 10.5, which doesn't count, since the crystal absorbs at or near those wavelengths.", "Sunlight (AM1.5G) offers 28.3 mA/cm² above the band gap of 1.52 eV, of which a film 500 nm thick on a mirror, with no reflection at its front, absorbs 21.4 by direct transitions. With only the radiative loss of a perfect absorber with that gap, a film's efficiency would be 24.0%. That is as uncertain as the absorption near the edge.", "The shift exceeds the gap that it corrects, so the strength of the absorption near the edge is uncertain. If p, d or f levels of Au form a band edge, spin–orbit coupling mixes them, which can brighten a weak or forbidden transition, though not one that parity forbids, and can shrink the spread between polarisations.", "Spin–orbit coupling, which is left out, narrows the least direct gap by 0.05 eV, and may move the onsets by as much.", "The remaining notes are on the crystal's structure and ground state.", "In our tests on compounds of Rh, Ir, Pd, Pt or Au with oxygen or a halogen, so narrow a gap in r²SCAN+rVV10 was typically 45 to 65% narrower than HSE06's, which may itself be too wide."]}, "run_times": {"this_property": ["HSE06 single point with band energies (7 atoms, 75 k-points, bands at 2 k-points): 12 s on 16 vCPUs (AMD EPYC).", "r²SCAN+rVV10 single point with independent-particle optics (7 atoms, 147 k-points, 77 bands, k·p interpolation between the k-points): 72 s on 4 vCPUs (Intel Xeon).", "r²SCAN+rVV10 single point with independent-particle optics (7 atoms, 147 k-points, 1 k-point for the optics, 13 empty bands): 52 s on 4 vCPUs (Intel Xeon).", "Together these used 11 vCPU-minutes."]}}